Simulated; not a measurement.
{"formula": "In2Pa2S5", "space_group": "Cmce", "property": "plasma frequency and Fermi velocity", "method": {"name": "r²SCAN+rVV10", "program": "The DFT code and BoltzTraP2 26.3.1", "known_error": "In our tests on 28 metals, its plasma frequencies missed the measured ones by 13% in the median and were mostly too high, most of all in the magnets Fe and FeSn, at 1.7 and 2.6 times the measured."}, "notes": ["BoltzTraP2 interpolated the bands from 230 irreducible k-points. The sums over the Fermi surface are at 300 K, without spin–orbit coupling. The plasma frequency is Drude's, unscreened. All electrons are taken to have one mean free path λ, which isn't calculated. Correlations that make electrons heavier are left out.", "In reality an actinide's 5f bands are much changed by spin–orbit coupling and by correlation, which are left out, so these figures are only a rough guide wherever those bands reach the Fermi level.", "These are the figures of the magnetic order that is given, and can change much with that order.", "The remaining notes are on the crystal's structure and ground state.", "Few compounds of Pa have been made, so a missing competing phase is likelier than usual.", "A partly filled 5f shell has several states in r²SCAN, and a calculation can end in one that is up to 0.1 eV per atom above the lowest, with another gap and another ranking of the magnetic orders.", "r²SCAN puts the filled 5f levels of protactinium too high and the empty ones too low, which can close a gap, and then makes its magnetic order unreliable.", "r²SCAN+rVV10 can give a metal moments that are too large, or that the real one lacks, and can choose the wrong order."], "caution": "Some of these results are doubtful; see the notes after them.", "structure": {"cell": {"a": 15.43, "b": 7.557, "c": 7.543}, "sites": [["In", "8d", 0.203, 0, 0], ["Pa", "8f", 0, 0.1588, 0.3414], ["S", "4a", 0, 0, 0], ["S", "16g", 0.113, 0.148, 0.6477]], "relaxed_in": "r²SCAN+rVV10", "starting_structure": "a calculated one from the Alexandria database"}, "values": {"plasma_frequency_eV": 0.41, "rms_fermi_velocity_1e5_m_per_s": 1.05, "resistivity_times_mean_free_path_1e-16_ohm_m2": 330, "lowest_plasma_frequency_eV": 0.39, "highest_plasma_frequency_eV": 0.42, "resistivity_times_mean_free_path_along_best_axis_1e-16_ohm_m2": 299, "resistivity_times_mean_free_path_along_worst_axis_1e-16_ohm_m2": 411, "spin_polarisation_of_current_percent": 100}, "ground_state": {"method": "r²SCAN+rVV10", "program": "dft", "energy_above_hull_meV_per_atom": 102, "magnetic_order": "ferromagnetic", "kind_of_order_is_decided_in_this_method": false}, "notes_on_the_results": {"notes": ["The plasma frequency is 0.42 eV along b, 0.41 along c and 0.39 along a, with a root mean square of 0.41.", "The resistivity times λ is 299 × 10⁻¹⁶ Ω m² along c, 302 along b and 411 along a, with a harmonic mean of 330.", "The mean plasma frequency is 0.41 eV for the majority spin and 0.00 eV for the minority spin, which add in squares. In these sums the two spins have 0.14 and 0.00 states per eV and atom. With one relaxation time, the current's spin polarisation is 100%, in favour of the majority spin.", "In this method it has few carriers, whose number rests on a slight overlap of the bands, so these figures are only rough.", "The remaining notes are on the crystal's structure and ground state.", "The ground state's moments on protactinium are the spins alone, without the orbital moments that spin–orbit coupling brings. The real moments on protactinium, and their order, may be quite different, or they may vanish.", "The magnetic order is undecided, since the lowest states are too close to rank with confidence.", "Spin–orbit coupling takes the ground state's density of states at the Fermi level from 0.20 to 0.44 per eV per atom."]}, "run_times": {"this_property": ["r²SCAN+rVV10 single point with band energies, 5 runs (18 atoms, 256 k-points, spin-polarised): from 55 s (bands at 40 k-points) to 3.8 min (bands at 320 k-points) on 16 vCPUs (Intel Xeon), summing to 9.8 min.", "BoltzTraP2, band interpolation and Boltzmann transport, 3 runs (18 atoms): from 4 s (13 bands, 40 irreducible k-points) to 5 s (13 bands, 230 irreducible k-points) on 4 vCPUs (AMD EPYC), summing to 13 s.", "Together these used 2.6 vCPU-hours."]}}